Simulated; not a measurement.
{"formula": "Sc7SiS5", "space_group": "Cmcm", "property": "orbital make-up of the electronic states", "method": {"name": "r²SCAN, with Löwdin's projections of the states", "program": "our DFT code", "known_error": "In our tests on 61 crystals, our DFT code and VASP agreed within 0.05 eV on a centre and 1 point on a share nine times in ten, but another choice of orbitals often changes a share by 10 to 60% of itself, and typically moves a centre by 0.1 eV, or by 0.3 for an early metal's d and 0.7 for a metal's p."}, "notes": ["Our DFT code projects the states on free atoms' orbitals, made orthogonal by Löwdin's method, and our own script averages over energy, so counts and shares are approximate.", "A shell's centre is the mean energy of the middle 80% of its filled states, over all its element's atoms, and its marks are the means around their 10% and 90% points. Its count includes its share of the bonds, so a formally empty shell has one too.", "Energies are from the Fermi level, and states are counted down to −17 eV. A shell may have gaps between its marks, so its centre is a mean and needn't be a level. Weight in a distant band can pull a mark far out, and the centre too.", "Densities of states are of both spins, and are converged to about 5%, except beside narrow peaks and in dips. Those at the Fermi level are averaged over about 0.1 eV, so beside a steep edge they take in its tail.", "The rest of the states lies in shells that aren't named, such as most elements' outer s, or in no orbital, as between the atoms. Most metals' empty p shells aren't projected on, so their neighbours' counts and shares take in part of that weight.", "The d shell of Sc is wide enough to take in part of the neighbours' states, so its weight in the filled states and at the Fermi level can be too high."], "structure": {"cell": {"a": 3.694, "b": 12.069, "c": 21.541}, "sites": [["Sc", "4c", 0, 0.4659, 0.25], ["Sc", "8f", 0, 0.0952, 0.6174], ["Sc", "8f", 0, 0.1854, 0.1787], ["Sc", "8f", 0, 0.3616, 0.5372], ["Si", "4c", 0, 0.8052, 0.25], ["S", "4a", 0, 0, 0], ["S", "8f", 0, 0.2752, 0.0725], ["S", "8f", 0, 0.4521, 0.6432]], "relaxed_in": "r²SCAN", "starting_structure": "a calculated one from the Alexandria database"}, "values": {"filled_shells": {"Sc 3d": {"electrons_per_atom": 2.0, "centre_eV": -2.88, "lower_mark_eV": null, "upper_mark_eV": -0.2}, "Si 3p": {"electrons_per_atom": 3.4, "centre_eV": -2.41, "lower_mark_eV": -3.7, "upper_mark_eV": -1.3}, "S 3p": {"electrons_per_atom": 4.8, "centre_eV": -5.48, "lower_mark_eV": -6.8, "upper_mark_eV": -4.4}}, "states_at_the_fermi_level_per_eV_per_atom": 0.63, "mean_states_per_eV_per_atom_in_ranges_from_the_fermi_level": {"−1.5 to 0 eV": 0.38, "−0.3 to 0 eV": 0.6, "0 to 0.3 eV": 0.66, "0 to 1.5 eV": 0.76}, "shares_at_the_fermi_level_percent": {"Sc 3d": 85, "S 3p": 4, "Si 3p": 1, "the rest": 10}, "states_at_the_fermi_level_per_eV_per_atom_of_its_element": {"Sc 3d": 0.99, "Si 3p": 0.098, "S 3p": 0.06}}, "ground_state": {"method": "r²SCAN", "program": "our DFT code", "energy_above_hull_meV_per_atom": 15, "magnetic_order": "none"}, "notes_on_the_results": {"notes": ["Part of Sc 3d lies far down, among the s bands, which pull its lower mark down to −8.6 eV, so that isn't given as a value.", "Within 1.5 eV of the Fermi level the density of states, per eV and atom and averaged over about 0.1 eV, is highest (1.20) at the upper end of that range. Within 1.5 eV of the Fermi level it is lowest (0.16) at the lower end of that range."]}, "run_times": {"this_property": ["Our DFT code, r²SCAN single point with density of states (26 atoms, 300 k-points, 1,083-point k-mesh for the density of states): 1.9 min on 16 vCPUs (AMD EPYC)."]}}